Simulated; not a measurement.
{"formula": "Ti3V3Sb2", "space_group": "Pmm2", "property": "relaxed structure and formation energy", "method": {"name": "r²SCAN", "program": "dft", "known_error": "On magnetic metals in our tests, it missed measured formation enthalpies by 0.08 eV per atom and volumes by 2% on average. Its competing phases and elements may have used any of our builds. Put on one zero, their energies agreed within 0.13 meV per atom in nine of ten, but about one magnetic run in fifty ended in another state."}, "notes": ["A learned potential took the relaxation's first steps, and DFT finished it. No distortion of lower symmetry was looked for, except any that an order of spins or orbitals brings, so the crystal may be unstable against one.", "The values with spin–orbit coupling rest on a further run, with no atom moved and the spins started along c. All the others leave it out.", "The hull is built from a list of measured and predicted phases of these elements, in the same method. Most of those were relaxed by a learned potential and then loosely by DFT, which in a few left the potential's cell as it was.", "In our tests the cohesive energies of 22 transition metals missed by 0.4 eV per atom on average, and a compound carries its elements' errors in proportion.", "The states at the Fermi level are averaged over about 0.1 eV.", "A label such as Ti1 counts that element's sites, in the structure's order.", "The formation energy is relative to ω-Ti (lower in r²SCAN than its usual form), bcc V and rhombohedral Sb.", "Our list of phases has no other structure of this formula, so none was compared.", "r²SCAN can give a metal moments that are too large, or that the real one lacks, and can choose the wrong order.", "r²SCAN's large moments on V made several metals' volumes over 5% too large in our tests."], "caution": "Some of these results are doubtful; see the notes after them.", "structure": {"cell": {"a": 5.099, "b": 5.082, "c": 5.101}, "sites": [["Ti", "1a", 0, 0, 0], ["Ti", "2h", 0.5, 0.2494, 0.2535], ["V", "1a", 0, 0, 0.5014], ["V", "2f", 0.2489, 0.5, 0.7548], ["Sb", "1b", 0, 0.5, 0.2569], ["Sb", "1c", 0.5, 0, 0.7514]], "relaxed_in": "r²SCAN", "before_relaxation": {"source": "a calculated one from the Open Quantum Materials Database", "space_group": "Pmm2", "cell": {"a": 5.078, "b": 5.127, "c": 4.978}, "sites": [["Ti", "1a", 0, 0, 0], ["Ti", "2h", 0.5, 0.2545, 0.2529], ["V", "1a", 0, 0, 0.5016], ["V", "2f", 0.2692, 0.5, 0.752], ["Sb", "1b", 0, 0.5, 0.256], ["Sb", "1c", 0.5, 0, 0.7504]]}}, "values": {"formation_energy_eV_per_atom": -0.335, "energy_above_hull_meV_per_atom": 44, "cohesive_energy_eV_per_atom": 4.48, "band_gap_eV": 0.0, "states_at_fermi_level_per_eV_per_atom": 1.05, "unenhanced_sommerfeld_coefficient_mJ_per_K2_per_mol_of_atoms": 2.47, "density_g_per_cm3": 6.78, "volume_Å3_per_atom": 16.52, "magnetic_order": "antiferromagnetic", "kind_of_order_is_decided_in_this_method": true, "net_moment_μB_per_formula_unit": 0.0, "formation_energy_with_spin_orbit_eV_per_atom": -0.333, "band_gap_with_spin_orbit_eV": 0.0, "states_at_fermi_level_with_spin_orbit_per_eV_per_atom": 1.05, "dimensions_of_bonding": 3, "is_polar": true, "nearest_neighbours_Å": {"Ti–Ti": 2.54, "Ti–V": 2.54, "V–V": 2.54, "V–Sb": 2.83, "Ti–Sb": 2.84}, "neighbours": {"Ti1": "6 V (1 at 2.54, 1 at 2.56 and 4 at 3.10 Å), 4 Sb (2 at 2.85 and 2 at 2.86 Å) and 4 Ti at 3.13 Å", "Ti2": "4 Ti (1 at 2.54, 1 at 2.55 and 2 at 3.13 Å), 4 Sb (1 at 2.84, 2 at 2.85 and 1 at 2.86 Å) and 6 V (4 at 3.12 and 2 at 3.13 Å)", "V1": "6 Ti (1 at 2.54, 1 at 2.56 and 4 at 3.12 Å), 4 Sb (2 at 2.83 and 2 at 2.85 Å) and 4 V at 3.12 Å", "V2": "4 V (1 at 2.54, 1 at 2.56 and 2 at 3.12 Å), 4 Sb (1 at 2.84, 2 at 2.85 and 1 at 2.86 Å) and 6 Ti (2 at 3.10, 2 at 3.12 and 2 at 3.13 Å)", "Sb1": "6 V (2 at 2.83, 2 at 2.84 and 2 at 2.86 Å) and 6 Ti (4 at 2.85 and 2 at 2.86 Å) [icosahedron]", "Sb2": "6 Ti (2 at 2.84, 2 at 2.85 and 2 at 2.86 Å) and 6 V at 2.85 Å [icosahedron]"}, "lowest_mixture_of_other_formulas": [{"formula": "Ti2Sb", "space_group": "Cmce", "share_of_atoms": 0.562, "formation_energy_eV_per_atom": -0.551, "structure_is_from": "our own calculations"}, {"formula": "V3Sb", "space_group": "Pm-3n", "share_of_atoms": 0.25, "formation_energy_eV_per_atom": -0.278, "structure_is_from": "the Materials Project"}, {"formula": "V", "share_of_atoms": 0.188}], "energy_above_that_mixture_meV_per_atom": 44}, "notes_on_the_results": {"notes": ["In its magnetic order, a distortion strains the crystal by up to 1.0% and shifts atoms by up to 0.04 Å, which is averaged out in the structure that is given."]}, "run_times": {"relaxation_and_ground_state": ["The learned potential PET-OMat, first guess at the structure, which DFT may not use (8 atoms): 12 s on 4 vCPUs (Intel Xeon).", "r²SCAN single point (8 atoms, 96 k-points, spin-polarised): 5.5 min on 4 vCPUs (Intel Xeon).", "r²SCAN single point (16 atoms, 160 k-points, spin-polarised, light settings): 2.4 min on 16 vCPUs (Intel Xeon).", "r²SCAN relaxation, 2 runs (spin-polarised): 39 s (16 atoms, 144 k-points, 8 steps) and 59 s (8 atoms, 288 k-points, 7 steps) on 16 vCPUs.", "r²SCAN single point, 6 runs (8 atoms, light settings): from 18 s (320 k-points) to 45 s (320 k-points, spin-polarised) on 4 vCPUs (Intel Xeon), summing to 3.8 min.", "r²SCAN single point, 17 runs (spin-polarised): from 8 s (8 atoms, 320 k-points, light settings) to 2.5 min (16 atoms, 160 k-points, light settings) on 16 vCPUs, summing to 14 min.", "r²SCAN single point with band energies (16 atoms, 350 k-points, bands at 242 k-points, spin-polarised): 74 s on 16 vCPUs (AMD EPYC).", "r²SCAN single point with density of states (16 atoms, 64 k-points, 512-point k-mesh for the density of states, spin-polarised): 23 s on 16 vCPUs (AMD EPYC).", "r²SCAN+SOC single point with density of states (16 atoms, 64 k-points, 512-point k-mesh for the density of states): 2.8 min on 16 vCPUs (Intel Xeon).", "Together these used 6.6 vCPU-hours."]}}